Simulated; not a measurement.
{"formula": "Fe6Co", "space_group": "R-3", "property": "optical response and colour of a metal", "method": {"name": "r²SCAN", "program": "dft", "known_error": "In our tests on 21 metals, its reflectance near 633 nm missed the measured one by 4 percentage points in the median, but by 19 to 28 in copper, TiN and AuAl₂, and in an earlier test by 38 in VN."}, "notes": ["The spectrum is that of independent particles, without local fields or spin–orbit coupling. The free electrons' damping isn't calculated, but taken as 0.1 eV. The transitions between bands are smeared by 0.1 eV, and their lifetimes, which would smooth peaks and dips, are left out.", "A reflectance is a flat surface's at normal incidence, and the colour is that of its mirror reflection in daylight. They and ε are means over polarisations. The film is free-standing and has that mean ε, and the sunlight is AM1.5G. The sphere is far smaller than the wavelength, and a value for a range is a mean over photon energy. The dip is the lowest clear local minimum from 390 to 750 nm, and its place is only rough.", "These are the figures of the magnetic order that is given, and can change much with that order. The plasma energy and colour can be far off if the moments are false.", "The lowest plasmon is taken as the first energy at which ε₁ rises through zero with an ε₂ under 2, or under 5 if that zero is sharp. The strongest peak of energy loss can lie far higher.", "The remaining notes are on the crystal's structure and ground state.", "r²SCAN puts the magnetic metals Cr, Fe and Co too low in energy beside many of their compounds, so one that has been made can seem unstable, most of all where that element is among its competing phases.", "r²SCAN can give a metal moments that are too large, or that the real one lacks, and can choose the wrong order."], "caution": "The crystal's structure or ground state is in some doubt; see the notes after the results.", "structure": {"cell": {"a": 10.631, "c": 2.483}, "sites": [["Fe", "18f", 0.0476, 0.2372, 0.6741], ["Co", "3a", 0, 0, 0]], "relaxed_in": "r²SCAN", "starting_structure": "a calculated one from the Alexandria database"}, "values": {"unscreened_plasma_energy_of_free_electrons_eV": 6.29, "polarisation_of_plasmon_and_onset": "none, as they are those of the mean ε", "lowest_plasmon_eV": 7.03, "interband_onset_eV": null, "reflectance_percent": {"450 nm": 51, "550 nm": 53, "633 nm": 55, "650 nm": 55}, "permittivity_at_633_nm": {"ε1": -1.9, "ε2": 19}, "dip_in_reflectance": {"wavelength_nm": 410, "reflectance_percent": 48}, "interband_ε2": {"0.5 eV": 27, "0.75 eV": 20, "1 eV": 20, "1.25 eV": 21, "1.5 eV": 21, "2 eV": 18, "3 eV": 15, "5 eV": 6.0}, "plasmonic_quality_−ε1/ε2_at_633_nm": 0.1, "colour_CIELAB": {"L*": 78, "a*": 0, "b*": 3, "C*": 3}, "sunlight_absorbed_by_an_opaque_piece_percent": 38, "daylight_through_a_10_nm_film_percent": 24, "width_of_hyperbolic_range_eV": 0.0, "absorption_of_a_small_sphere_in_water_um2_per_um3": {"400 to 700 nm": 15, "700 to 1350 nm": 5.9}, "mean_interband_ε2_from_800_to_2500_nm": 21}, "ground_state": {"method": "r²SCAN", "program": "dft", "energy_above_hull_meV_per_atom": 19, "magnetic_order": "ferromagnetic"}, "notes_on_the_results": {"notes": ["The free electrons' plasma energy is 6.29 eV (6.3 across c and 6.2 along c). The mean ε₁ first rises through zero at 2.90 eV, but with an ε₂ of 15 that is too damped to count as a plasmon. The lowest zero that is sharp, or has little loss, is the plasmon at 7.03 eV. By axis, the lowest plasmons are: 7.03 eV (a zero at 2.90 eV is too damped) across c and 7.03 eV (a zero at 2.89 eV is too damped) along c.", "Up to 8 eV, the mean ε₂ of the transitions between bands has local peaks of 18 at 3.7 eV and 6.2 at 7.6 eV. It is already over 1 at 0.3 eV, the lowest energy that is looked at, so no onset is given. A clear window, in which it stays under 1 just above the plasmon, is looked for only where the plasmon lies under 5 eV.", "The absorption of a small sphere of it in water has no strong, clear peak between 0.5 and 5 eV, but rises to 81 μm² per μm³ by 5 eV. The sphere's plasmon needs ε₁ near −3.5 and a small ε₂.", "The remaining notes are on the crystal's structure and ground state.", "Another structure of this formula, one from Alexandria in space group R-3m, lies 11 meV per atom below the crystal."]}, "run_times": {"this_property": ["r²SCAN single point with independent-particle optics (7 atoms, 1,280 k-points, 129 bands, k·p interpolation between the k-points, spin-polarised): 2.7 min on 16 vCPUs (AMD EPYC)."]}}